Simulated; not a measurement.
{"formula": "Sc4MnAg3", "space_group": "P4/mmm", "property": "magnetic ground state among collinear orders", "method": {"name": "r²SCAN", "program": "dft", "known_error": "On metals of V to Ni other than oxides and halides in our tests, it told rightly whether a magnet has a net moment or is an antiferromagnet in 82 of 96, made strong magnets' net moments 14% too large on average, and gave moments to 13 of 22 that have no magnetic order. Its competing phases and elements may have used any of our builds. Put on one zero, their energies agreed within 0.13 meV per atom in nine of ten, but about one magnetic run in fifty ended in another state."}, "notes": ["The moments are spins alone, and a site's is that within a sphere whose radius is about 0.4 of its atom's shortest bond.", "A label such as Sc1 counts that element's sites, in the structure's order.", "Plain r²SCAN's moments in the antiferromagnetic metals that we tested were about right where the measured ones are large, but 1 to 2 μB too high where those are about 2 μB or less. Plain r²SCAN also gives moments, small or large, to many metals that have no magnetic order."], "caution": "Some of these results are doubtful; see the notes after them.", "structure": {"cell": {"a": 3.415, "c": 13.585}, "sites": [["Sc", "2g", 0, 0, 0.1209], ["Sc", "2g", 0, 0, 0.3744], ["Mn", "1c", 0.5, 0.5, 0], ["Ag", "1d", 0.5, 0.5, 0.5], ["Ag", "2h", 0.5, 0.5, 0.2468]], "relaxed_in": "r²SCAN", "starting_structure": "a calculated one from the Alexandria database"}, "values": {"magnetic_order": "antiferromagnetic", "kind_of_order_is_decided_in_this_method": true, "net_moment_μB_per_formula_unit": 0.0, "site_moments_μB": {"Sc1": [0.23, -0.23], "Mn": [3.93, -3.93]}, "list_of_orders": [{"order": "the ground state's order (spins opposed in none of the Mn–Mn pairs at 3.42 Å and all at 13.52 Å)", "energy_meV_per_magnetic_atom": -3.8}, {"order": "parallel spins", "energy_meV_per_magnetic_atom": 0}, {"order": "spins opposed in none of the Mn–Mn pairs at 3.42 Å and half at 13.52 Å", "energy_meV_per_magnetic_atom": 0.3}, {"order": "spins opposed in 1/4 of the Mn–Mn pairs at 3.42 Å and none at 13.52 Å", "energy_meV_per_magnetic_atom": 68}, {"order": "spins opposed in all of the Mn–Mn pairs at 3.42 Å and all at 13.52 Å", "energy_meV_per_magnetic_atom": 247}]}, "ground_state": {"method": "r²SCAN", "program": "dft", "energy_above_hull_meV_per_atom": 21}, "notes_on_the_results": {"notes": ["By their coarse meshes of k-points, the list's energies can be several meV off.", "Spins are parallel out to 12.31 Å, and opposed in all of the Mn–Mn pairs at 13.59 Å and in none at 13.66 Å. The spins form alternating (001) layers, 13.6 Å apart.", "This is the lowest state found from nine collinear starts. The list's distances and energies, per Mn, are from rougher runs with fewer k-points, on the structure relaxed from parallel spins. With the two compared states relaxed and with the full k-points, this state lies 5.3 meV per Mn below parallel spins. The list leaves out further states, from +98 up."]}}